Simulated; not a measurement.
{"guest": "Ti", "face": "tetragonal MoSi₂(112)", "about": "Ti in place of Si, from the face inwards. That bears on whether it gathers at the face of a growing film of MoSi2, or is buried in it. The face was cut from the crystal with a = 3.22, c = 7.87 Å, with Si outermost. Its outer atoms shift off their symmetric places, in patterns that lie within 0.02 eV a cell of one another.", "method": "Plane-wave PAW DFT in VASP 6.6.1, with its usual datasets at 450 eV. rev-vdW-DF2 made the structures, from the proposals of the learned potential PET-MAD. RPBE, BEEF-vdW and r²SCAN+rVV10 are single points on those, with all lengths scaled to each one's own lattice. The face is an ideal one, in a small cell with no other defect, and energies are electronic unless they say otherwise. The slab is Mo20Si48, 10.3 Å thick with its lowest 20 atoms held, in a cell of 0.83 nm² by 24 Å. Its k-mesh is 3×2 shifted for structures and 4×4 shifted for energies, which are extrapolated from a Gaussian smearing of 0.2 eV, and have a dipole correction. The slab's runs have no spin, and each state was tested for a magnet from one start in rev-vdW-DF2. As the clean slab relaxed, an atom moved by 0.34 Å from the ideal cut. Against rev-vdW-DF2's, lengths are +0.5% in RPBE, +0.0% in BEEF-vdW, -0.5% in r²SCAN+rVV10. The guest is counted from solid Ti, and the atom that it replaces from solid Si, which needn't be in equilibrium with this compound.", "search": "One Si atom was replaced in each of 4 of its planes. At each site, PET-MAD relaxed 32 starts up to 1.5 Å off the site, and DFT the lowest one or two that stayed within 2.4 Å of it and left the other atoms on theirs. Any structure in which whole planes of the film had slid was set aside, even if lower, since these values are for the unfaulted film. The guest may be lower between the atoms, on top of the face, or where a neighbour has filled the site, none of which is sought here, and nor is any barrier.", "known_errors": ["Our check against measurements, mostly quoted ones, had only lone atoms in pure metals, with no halogen and only two on a lattice site. It added the interstitials' zero-point energies. For the deepest H's energy against the enthalpy of solution in the bulk, in 14 cases (H), rev-vdW-DF2 was off by a mean 0.11 eV (24% of their mean size), and by 21% in the changes between them, which met our mark. The first figure is 42% in RPBE, 52% in BEEF-vdW and 23% in r²SCAN+rVV10. For the face's state against the deepest, beside the enthalpy of segregation, in 15 cases (C, S, Si and H), rev-vdW-DF2 was off by a mean 0.29 eV (23% of their mean size), and by 56% in the changes between them, which missed our mark. The first figure is 25% in RPBE, 25% in BEEF-vdW and 30% in r²SCAN+rVV10. Those on a lattice site were off by 0.70 eV (50%) and 0.75 eV (79%), against measurements that we had marked beforehand as weak.", "In random samples, the differences between a case's states and tops moved by a mean 0.01 eV (1% of their mean size) and at most 0.10 eV, in 174 cases, with two more k-points each way in rev-vdW-DF2. Lone atoms' formation energies then moved by a mean 0.01 eV (1% of their mean size) and at most 0.14 eV, in 171 cases. The Bader charges' grid wasn't tested.", "Our DFT code, a second code with its own datasets, differed on the energies between states and tops by a mean 0.02 eV (1% of their mean size) and at most 0.14 eV, in 122 cases, and in r²SCAN+rVV10 by a mean 0.02 eV (1% of their mean size) and at most 0.15 eV, in 122 cases. It didn't repeat the formation energies.", "On lattice sites, a larger slab moved those differences in rev-vdW-DF2 by a mean 0.11 eV (13% of their mean size) and at most 0.53 eV, in 18 cases, and the formation energies by a mean 0.09 eV (5% of their mean size) and at most 0.59 eV, in 20 cases.", "Between the atoms, a larger slab moved those differences in rev-vdW-DF2 by a mean 0.08 eV (4% of their mean size) and at most 0.37 eV, in 9 cases, and the formation energies by a mean 0.05 eV (4% of their mean size) and at most 0.20 eV, in 9 cases.", "With three times the starts, on the same potential, 1 of 119 states and 1 of 15 tops were new or over 0.05 eV lower."], "sites": [{"site_under_the_outermost_atoms_Å": 0.0, "the_guest_lies": "in the site", "formation_energy_eV": {"rev-vdW-DF2": -0.03, "RPBE": -0.04, "BEEF-vdW": -0.08, "r²SCAN+rVV10": -0.12, "range": "0.09 eV, of values near zero", "signs": "too near zero to tell"}, "energy_over_that_at_4.4_Å_eV": {"rev-vdW-DF2": -0.6, "RPBE": -0.66, "BEEF-vdW": -0.71, "r²SCAN+rVV10": -0.7, "range": "0.11 eV, 16% of their mean size", "signs": "agree"}, "in_rev-vdW-DF2": {"move_off_the_site_Å": 0.2, "height_over_the_clean_face's_outermost_atoms_Å": 0.1, "nearest_neighbours_Å": {"Mo": [2.53, 2.74], "Si": [2.59, 2.63, 2.68, 2.9, 2.96]}, "bader_charge_e": 1.07, "largest_move_of_a_film_atom_Å": 0.16, "it_and_its_neighbours_Å": "Ti 0.00 0.00 0.10; Mo 0.04 -2.17 -1.21; Si 0.04 0.17 -2.48; Si -2.20 1.36 -0.39; Si 2.26 1.35 -0.39; Mo 0.04 2.42 -1.19; Si -2.22 -0.92 -1.52; Si 2.30 -0.92 -1.53"}}, {"site_under_the_outermost_atoms_Å": 0.5, "the_guest_lies": "beside or over the vacancy, rather than in it", "formation_energy_eV": {"rev-vdW-DF2": 0.15, "RPBE": 0.12, "BEEF-vdW": 0.09, "r²SCAN+rVV10": 0.08, "range": "0.07 eV, 64% of their mean size", "signs": "agree"}, "energy_over_that_at_4.4_Å_eV": {"rev-vdW-DF2": -0.42, "RPBE": -0.5, "BEEF-vdW": -0.53, "r²SCAN+rVV10": -0.5, "range": "0.11 eV, 23% of their mean size", "signs": "agree"}, "in_rev-vdW-DF2": {"move_off_the_site_Å": 1.32, "height_over_the_clean_face's_outermost_atoms_Å": 0.29, "nearest_neighbours_Å": {"Si": [2.46, 2.66, 2.66], "Mo": [2.7, 2.71]}, "bader_charge_e": 1.07, "largest_move_of_a_film_atom_Å": 1.08, "it_and_its_neighbours_Å": "Ti 0.00 0.00 0.29; Si -0.01 1.19 -1.86; Si -1.43 -2.19 -0.19; Si 1.43 -2.20 -0.18; Mo 2.27 0.05 -1.17; Mo -2.29 0.05 -1.17"}}, {"site_under_the_outermost_atoms_Å": 2.5, "the_guest_lies": "in the site", "formation_energy_eV": {"rev-vdW-DF2": 0.17, "RPBE": 0.27, "BEEF-vdW": 0.24, "r²SCAN+rVV10": 0.18, "range": "0.10 eV, 47% of their mean size", "signs": "agree"}, "energy_over_that_at_4.4_Å_eV": {"rev-vdW-DF2": -0.4, "RPBE": -0.35, "BEEF-vdW": -0.39, "r²SCAN+rVV10": -0.4, "range": "0.05 eV, 13% of their mean size", "signs": "agree"}, "in_rev-vdW-DF2": {"move_off_the_site_Å": 0.09, "height_over_the_clean_face's_outermost_atoms_Å": -2.42, "nearest_neighbours_Å": {"Si": [2.6, 2.64, 2.65, 2.66, 2.7, 3.1, 3.1, 3.13], "Mo": [2.64, 2.66, 2.67, 2.68, 2.71]}, "bader_charge_e": 1.14, "largest_move_of_a_film_atom_Å": 0.24, "it_and_its_neighbours_Å": "Ti 0.00 0.00 -2.42; Si -0.03 -2.26 -3.72; Mo -0.04 -2.28 -1.10; Si -0.39 -0.03 0.19; Si 2.24 -1.10 -1.54; Si -0.03 2.33 -3.70; Mo -0.03 0.09 -5.08; Mo -0.04 2.34 -1.13; Mo 2.27 1.25 -3.09; Si -2.32 -1.05 -1.52; Mo -2.32 1.24 -3.08; Si 2.22 -1.02 -4.32; Si 2.10 1.20 -0.48; Si -2.27 -1.03 -4.32"}}, {"site_under_the_outermost_atoms_Å": 4.4, "the_guest_lies": "in the site", "formation_energy_eV": {"rev-vdW-DF2": 0.57, "RPBE": 0.62, "BEEF-vdW": 0.63, "r²SCAN+rVV10": 0.58, "range": "0.06 eV, 10% of their mean size", "signs": "agree"}, "in_rev-vdW-DF2": {"move_off_the_site_Å": 0.32, "height_over_the_clean_face's_outermost_atoms_Å": -4.03, "nearest_neighbours_Å": {"Mo": [2.53, 2.61, 2.73, 2.73, 2.97], "Si": [2.64, 2.64, 2.72, 2.75, 2.81, 2.9, 2.9]}, "bader_charge_e": 1.14, "largest_move_of_a_film_atom_Å": 0.29, "it_and_its_neighbours_Å": "Ti 0.00 0.00 -4.03; Mo 0.00 2.32 -3.04; Mo 0.00 -2.42 -3.05; Si 2.30 -1.26 -3.72; Si -2.31 -1.25 -3.72; Si 0.00 2.16 -5.68; Mo 2.29 1.08 -5.04; Mo -2.30 1.08 -5.04; Si -0.01 -0.05 -1.28; Si 0.00 -2.30 -5.65; Si 2.22 1.04 -2.49; Si -2.23 1.04 -2.49; Mo 0.00 -0.06 -7.00"}}], "run_times": ["rev-vdW-DF2 single points on a crystal at several volumes in VASP, 3 runs (2 to 3 atoms): 395 to 539 s each on 16 vCPUs (AMD EPYC).", "RPBE single points on a crystal at several volumes in VASP, 3 runs (2 to 3 atoms): 23 to 72 s each on 16 vCPUs (AMD EPYC).", "BEEF-vdW single points on a crystal at several volumes in VASP, 3 runs (2 to 3 atoms): 395 to 542 s each on 16 vCPUs (AMD EPYC).", "r²SCAN+rVV10 single points on a crystal at several volumes in VASP, 3 runs (2 to 3 atoms): 160 to 568 s each on 16 vCPUs (AMD EPYC).", "a search with the learned potential PET-MAD, 5 runs (68 atoms): 38 to 81 s each on 16 vCPUs (AMD EPYC, Intel Xeon).", "rev-vdW-DF2 relaxation of a slab in VASP, with the learned potential PET-MAD choosing the steps, 9 runs (68 atoms): 514 to 1,003 s each on 16 vCPUs (AMD EPYC, Intel Xeon).", "rev-vdW-DF2 single point on a slab in VASP, with Bader's charges by critic2, 7 runs (68 atoms): 505 to 2,833 s each on 16 vCPUs (AMD EPYC).", "RPBE, BEEF-vdW and r²SCAN+rVV10 single points on a slab in VASP, 5 runs (68 atoms): 2,379 to 5,080 s each on 16 vCPUs (AMD EPYC, Intel Xeon).", "rev-vdW-DF2 test for spin in VASP, 5 runs (68 atoms): 1,069 to 1,674 s each on 16 vCPUs (AMD EPYC)."]}